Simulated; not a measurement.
{"step": "Ru(CH2CHCHCH2)(PhEt)* → Ru(cyclo[C(CHCH3)CHCHCHCHCH])(CH2CHCHCH2)* + H*", "covered_by": "NH*, 12 in the cell, or 7.5 a nm²", "abbreviations": {"PhEt": "ethylbenzene, C8H10"}, "face": "Ru(0001)", "about": "Part of a network of reactions for the thermal atomic layer deposition of Ru on itself. The slab was cut from the crystal at rev-vdW-DF2's lattice (a = 2.711, c = 4.276 Å), and is 6.4 Å thick, with its lowest 50% of atoms held. In rev-vdW-DF2's tests of this slab with Cl, CO and an adatom, a finer k-mesh than the energies' moved an energy of adsorption by up to 0.01 eV (0.5%), a wider cell (where the site was the same) by 0.01 eV (0.6%), and more held layers by 0.07 eV (3.3%), where the percentages are of those energies' mean size.", "method": "Plane-wave PAW DFT in our DFT code. rev-vdW-DF2 made the structures and vibrations, from starts that learned potentials proposed, and r²SCAN+rVV10, optB88-vdW and RPBE are single points on those structures. optB88-vdW is close kin to rev-vdW-DF2, so their agreement shows little. RPBE has no dispersion, so it binds large fragments too weakly, to the slab and to each other. A star marks what is adsorbed. Energies are electronic, with no zero-point energy unless they say so. PET-MAD ran with D3 dispersion. The slab is Ru100, with its lowest 50 atoms held, in a cell of 1.59 nm² by 25 Å, with a dipole correction. Its k-mesh is 2×2 shifted for structures and 3×3 shifted for energies, which are extrapolated from a Gaussian smearing of 0.2 eV. Each energy had a search for lower electronic states. rev-vdW-DF2's also tested for a magnet, and the other methods have spin only where it found one. In a bond or a structure the slab's atoms are marked (s) and the layer's (l), and z is from the slab's highest atom under the layer alone. Atoms count as bonded within 1.22 times the sum of their covalent radii plus 0.1 Å, and hollows of different stacking aren't told apart. Wavenumbers are with the slab held still, so by the reduced mass the stretch of a bond to one of its atoms is too low, by up to about half where that atom is much the lighter. The layer is held still too, so the stretch of a heavy atom's bond to one of its light atoms can be several times too low. The layer's copies are spectators, and whatever the equation names is added to them. Every structure has that same count, which stay whole on the slab but are arranged anew, and its energy is taken against the layer alone, as its own search arranged it, which needn't be the lowest way. What is added can squeeze the spectators into the rest of a small cell, which can cost more than on a wide face at this coverage. Only a metal atom that is added, bare or in a complex, may bond to spectators, and not if one of its ligands is their like. Any other bond to one counts as another species, and so as another step. Whether such a layer would form, or last at a process's temperature, isn't tested here. Each reactant and product is at its lowest found, in a cell of its own with the whole layer. But Ru(CH2CHCHCH2)(PhEt)* was sought by landing the free molecule, so a lower form may lie behind a barrier. A path may pass through such a form, and the values still count from the given one.", "the_layer_alone_in_rev-vdW-DF2": {"copies_by_their_bonds": {"N to 3 Ru": 12}}, "search": "The learned potential PET-MAD began 18 scans and 40 guesses with the bonds half made, tried tops in 96 further arrangements of the spectators, and refined the lowest. A further search put DFT's top on the clean face among the spectators. DFT tried only the lowest few paths, and a lower one may exist. Moves between sites, of the spectators too, are taken to be faster than the step.", "known_errors": ["Against 15 barriers of small molecules on Ru, Rh, Ir and NiAl, derived from measurements (three are those of functionals that match molecular beams, one of them RPBE), the mean absolute error was 0.41 eV (46% of the mean size) in rev-vdW-DF2, 0.50 (55%) in r²SCAN+rVV10, 0.35 (39%) in optB88-vdW and 0.16 (18%) in RPBE. On average rev-vdW-DF2 put the 7 from the gas 0.56 eV (77%) too low, the 5 splittings on the surface 0.29 eV (31%) too low and the 3 recombinations 0.28 eV (22%) too high. In rev-vdW-DF2, 29 differences between them of over 0.2 eV (0.87 on average) were 58% off, and 86% had the right sign. So rev-vdW-DF2 missed our pass mark (0.2 eV and 25%, with differences under 50% off and 85% right in sign). RPBE met it. Trends between faces are barely tested. No measured case had a halogen, a precursor or a large ligand, or was on Mo or a silicide.", "In all 26 whole reactions that were checked against tabulated enthalpies (of metal halides, carbonyls and RuO₄), all four methods put the way from the gaseous precursor to the film too far uphill, by a mean 1.6 to 1.9 eV a molecule (47% to 57% of the mean size). Their spread doesn't show this error, and how it's shared among the steps is unknown.", "That check is of clean faces. Among spectators only two values were checked, water's binding among O on Ru and CO's barrier to burning among O on Rh (with 0.44 of a layer, against the measured 0.5), and the mean absolute error was 0.18 eV (20% of the mean size) in rev-vdW-DF2, 0.33 (37%) in r²SCAN+rVV10, 0.18 (21%) in optB88-vdW and 0.27 (30%) in RPBE. These are too few for a pass.", "A lower arrangement may exist. A fragment that is no step's reactant has seldom had such a start.", "Of 161 random states and tops on covered faces, a search twice as long from another seed found one lower by over 0.1 eV for 29 (18%), by 1.12 eV at most, and only a higher one for 25. It found one for 1 of the 2 that had none.", "In 14 random cases with no spin in the narrower cells, VASP's r²SCAN+rVV10 gave the saddles' heights over their two ends within 0.008 eV of this program's on average (1.0% of their mean size), and 0.04 eV at worst."], "outcome": "The top is a saddle that was converged on DFT's forces, with a negative curvature along its mode. DFT relaxations from its two sides gave the structures before and after it. Those could stop at 0.05 eV/Å, so either may be a shelf and no true minimum.", "top_above_the_reactants_eV": {"covered": {"rev-vdW-DF2": 0.53, "r²SCAN+rVV10": 0.54, "optB88-vdW": 0.63, "RPBE": 0.77, "range": "0.24 eV, 39% of their mean size (0.10 eV without RPBE)"}, "clean": {"rev-vdW-DF2": 0.6, "r²SCAN+rVV10": 0.56, "optB88-vdW": 0.67, "RPBE": 0.89}}, "top_above_the_free_molecule_eV": {"covered": {"rev-vdW-DF2": -1.06, "r²SCAN+rVV10": -1.55, "optB88-vdW": -0.88, "RPBE": 2.73, "range": "4.28 eV, 275% of their mean size (0.67 eV without RPBE)", "signs": "differ, but only by RPBE's"}, "clean": {"rev-vdW-DF2": -2.93, "r²SCAN+rVV10": -3.45, "optB88-vdW": -2.74, "RPBE": 0.15}}, "rise_of_the_top_from_the_clean_face_eV": {"rev-vdW-DF2": 1.87, "r²SCAN+rVV10": 1.89, "optB88-vdW": 1.86, "RPBE": 2.58, "range": "0.72 eV, 35% of their mean size (0.03 eV without RPBE)", "signs": "agree"}, "entrance": "PET-MAD pressed the molecule through the layer onto the slab and lifted it off in several ways, and DFT relaxed only the highest point of the lowest one or two, with the height of its centre held and springs that keep its bonds from stretching far, which can raise it. A point whose layer then moved by over 0.8 Å is passed over, so the easiest way in may be lower. It lay 3.3 Å from the slab, and at -0.40 eV against the free molecule in rev-vdW-DF2. So no clear barrier over the gas was seen, but the potential may hide one further in.", "rates": {"about": "By transition-state theory, at kT/h over the highest in free energy of the top and the two sides, with no tunnelling, diffusion or count of equivalent paths. Where two fragments meet, a constant is per site, and is to be multiplied by both coverages. The adsorbate's atoms vibrate harmonically on a rigid slab, with imaginary modes and those under 50 cm⁻¹ raised to that, which understates the entropy of what is loosely bound. They leave out the layer's own vibrations and the entropy of its arrangements. The products apart have no energy here, so no rise to them is counted.", "°C": [200, 300, 400], "forward": {"rev-vdW-DF2_zero_point_change_to_the_top_eV": -0.12, "rev-vdW-DF2_prefactor_over_the_top_at_300_°C_per_s": "1.8e+12", "log10_rate_constant_per_s": {"rev-vdW-DF2": [7.9, 8.7, 9.3], "r²SCAN+rVV10": [7.8, 8.6, 9.2], "optB88-vdW": [6.8, 7.8, 8.5], "RPBE": [5.3, 6.6, 7.5], "range": [2.6, 2.1, 1.8], "range_without_RPBE": [1.1, 0.9, 0.8]}}, "from_the_gas": {"about": "Of an ideal gas that is trapped at every collision, and then either leaves or takes this step, on 15 sites a nm². It assumes a free way to where the path begins, which may be a ready hole in the layer, so the real chance may be orders of magnitude lower.", "collisions_per_site_and_s_at_10_Pa": [5000.0, 4500.0, 4200.0], "log10_chance_per_collision_if_the_way_in_is_free": {"rev-vdW-DF2": [0.0, 0.0, 0.0], "r²SCAN+rVV10": [0.0, 0.0, 0.0], "optB88-vdW": [0.0, 0.0, -0.1], "RPBE": [-34.7, -29.8, -26.3], "range": [34.7, 29.8, 26.3], "range_without_RPBE": [0.0, 0.0, 0.1]}}}, "in_rev-vdW-DF2": {"apart": {"Ru(CH2CHCHCH2)(PhEt)*": "Ru to 3 Ru; H to 1 Ru; C to 1 Ru (×5)"}, "along_the_path": {"before": {"eV_against_the_top_on_the_structures_mesh": -0.54, "parting_C16–H18_Å": 1.13, "bonded": "Ru to 3 Ru; H to 1 Ru; C to 1 Ru (×5)"}, "top": {"eV_against_the_top_on_the_structures_mesh": 0.0, "parting_C16–H18_Å": 1.66, "bonded": "Ru to 3 Ru; C to 1 Ru (×6); H to 1 Ru"}, "after": {"eV_against_the_top_on_the_structures_mesh": -0.07, "parting_C16–H18_Å": 2.07, "bonded": "Ru to 3 Ru; C to 1 Ru (×6); H to 2 Ru"}}, "at_the_top": {"bonds_to_the_slab_Å": {"Ru1–Ru(s)": [2.5, 2.73, 3.02], "C16–Ru(s)": [2.28], "H18–Ru(s)": [1.63], "C19–Ru(s)": [2.49], "C20–Ru(s)": [2.17], "C22–Ru(s)": [2.3], "C24–Ru(s)": [2.23], "C28–Ru(s)": [2.17]}, "own_bonds_Å": {"Ru1–C2": 2.17, "Ru1–C5": 2.17, "C2–C5": 1.43, "Ru1–C7": 2.16, "C5–C7": 1.43, "Ru1–C9": 2.17, "C7–C9": 1.43, "C12–C16": 1.52, "C16–C19": 1.47, "C19–C20": 1.45, "C20–C22": 1.46, "C22–C24": 1.43, "Ru1–C26": 2.24, "C24–C26": 1.49, "C19–C28": 1.45, "C26–C28": 1.49}, "bader_charge_e": -0.63, "bader_charges_e": {"Ru1": 0.48, "C2": -0.12, "C5": -0.1, "C7": -0.1, "C9": -0.11, "C12": 0.04, "C16": -0.09, "C19": -0.08, "C20": -0.12, "C22": -0.12, "C24": -0.1, "C26": -0.08, "C28": -0.11}, "work_function_eV": {"the_layer_alone": 3.21, "with_it": 3.23}, "wavenumbers_cm-1": "653i 59 85 114 121 135 141 168 179 197 225 241 292 292 304 320 352 364 373 382 409 449 460 475 497 529 545 570 620 631 718 723 739 751 782 835 841 865 870 883 888 907 920 923 943 953 984 1008 1016 1030 1042 1064 1089 1114 1155 1165 1192 1235 1254 1280 1332 1338 1341 1353 1371 1388 1407 1431 1442 1451 1451 1944 2855 2915 2961 2971 2978 2978 3015 3019 3026 3039 3040 3047 3052 3059 3078", "to_the_nearest_spectators_Å": ["H13–H(l) 2.15", "H18–N(l) 2.29", "H13–H(l) 2.34"], "structure_Å": "Ru1 0.00 0.00 2.09; C2 -0.76 1.50 3.47; H3 -0.38 2.52 3.43; H4 -1.86 1.47 3.50; C5 -0.01 0.53 4.19; H6 0.92 0.79 4.71; C7 -0.38 -0.84 4.05; H8 0.27 -1.63 4.45; C9 -1.48 -1.14 3.19; H10 -2.40 -0.55 3.25; H11 -1.66 -2.18 2.91; C12 4.66 -4.60 3.26; H13 5.68 -4.31 2.97; H14 4.43 -4.12 4.23; H15 4.64 -5.69 3.41; C16 3.64 -4.16 2.22; H17 2.64 -4.55 2.49; H18 4.01 -5.44 1.23; C19 3.56 -2.71 1.99; C20 4.75 -1.88 1.98; H21 5.65 -2.25 2.48; C22 4.54 -0.43 1.99; H23 5.40 0.18 2.27; C24 3.24 0.16 2.09; H25 3.22 1.19 2.47; C26 2.09 -0.69 2.50; H27 2.03 -0.66 3.61; C28 2.25 -2.09 2.03; H29 1.47 -2.77 2.41; Ru(s) 1.03 0.12 -0.18; Ru(s) -0.34 -2.09 -0.06; Ru(s) -1.63 0.15 -0.09; Ru(s) 3.75 -4.45 -0.04; Ru(s) 2.36 -2.17 -0.13; Ru(s) 5.08 -2.14 -0.15; Ru(s) 3.74 0.16 -0.08; H(l) 6.48 -6.15 2.20; N(l) 3.71 -7.71 1.32; H(l) 7.83 -3.78 2.21"}}, "notes": ["In RPBE the reactant lies above the free molecule at this structure, so barriers and rates from that state mean little there."], "doubts": ["Some of these results are doubtful; see the notes after them."], "notes_on_the_results": {"doubts": ["Ru(CH2CHCHCH2)(PhEt)* has a ring that lies on the surface, and holds its Ru by only one carbon, so it's well on the way to splitting.", "Ru(CH2CHCHCH2)(PhEt)* on the clean face is 0.16 eV higher in rev-vdW-DF2 in the lowest pose found with no bond past the usual limit."]}, "run_times": ["a search for a fragment's layers with the learned potential PET-MAD (162 atoms): 2,599 s on 16 vCPUs (AMD EPYC).", "anneals by molecular dynamics, and relaxations with a learned potential, and not DFT (124 atoms): 93 s on one shared H100.", "relaxations with a learned potential, and not DFT (124 atoms): 1 s on one shared H100.", "rev-vdW-DF2 relaxation of a slab in our DFT code, 4 runs (124 atoms): 105 to 121 s each on 16 vCPUs (AMD EPYC).", "rev-vdW-DF2 single point on a slab in our DFT code, with a search for lower electronic states, 4 runs (124 to 153 atoms): 83 to 1,520 s each on 16 vCPUs (AMD EPYC).", "a search for a fragment's poses with the learned potential PET-MAD (129 atoms): 1,349 s on 16 vCPUs (AMD EPYC).", "a search for a step's saddles with the learned potential PET-MAD, 3 runs (129 to 153 atoms): 552 to 2,339 s each on 16 vCPUs (AMD EPYC, Intel Xeon).", "a search for a fragment's poses among spectators with the learned potential PET-MAD (153 atoms): 1,849 s on 16 vCPUs (AMD EPYC).", "rev-vdW-DF2 search for a saddle and its ends in our DFT code, with the learned potential PET-MAD choosing the steps, 2 runs (153 atoms): 1,303 to 11,106 s each on 16 vCPUs (Intel Xeon).", "r²SCAN+rVV10 single point on a slab in our DFT code, with a search for lower electronic states, 2 runs (124 to 153 atoms): 439 to 1,327 s each on 16 vCPUs (AMD EPYC, Intel Xeon).", "optB88-vdW single point on a slab in our DFT code, with a search for lower electronic states, 2 runs (124 to 153 atoms): 150 to 175 s each on 16 vCPUs (AMD EPYC).", "RPBE single point on a slab in our DFT code, with a search for lower electronic states, 2 runs (124 to 153 atoms): 101 to 127 s each on 16 vCPUs (AMD EPYC).", "rev-vdW-DF2 force constants of an adsorbate by finite differences in our DFT code, 5 runs (153 atoms): 1,217 to 1,635 s each on 16 vCPUs (AMD EPYC)."]}